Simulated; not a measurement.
{"formula": "Sr3AlSb3", "space_group": "Cmce", "property": "pair of antisites", "of": {"defect": "Al and Sr on each other's sites", "charge": 0}, "method": {"name": "r²SCAN+rVV10 supercell, relaxed in a fixed cell", "program": "dft", "known_error": "It wasn't checked against measurement; in our tests larger cells changed it by up to 0.52 eV, and may change it by more where the two atoms aren't neighbours or leave their sites."}, "notes": ["Two nearby atoms of unlike elements, from among Al, Sb and Sr, were exchanged in a supercell of 84 atoms that repeats every 13.5 Å, and all atoms were relaxed in the fixed cell.", "Only the neutral defect was calculated, though in a crystal with a gap a charged one may cost less.", "An element's sites are numbered in the order in which the structure lists them.", "The values leave out spin–orbit coupling.", "The remaining notes are on the crystal's structure and ground state.", "Without spin–orbit coupling, a narrow gap in r²SCAN+rVV10 of a compound of Sb, Te, Hg or Tl can be too wide as well as too narrow.", "With spin–orbit coupling a gap in r²SCAN+rVV10 is usually too narrow, so it needn't be nearer the real one than the gap without."], "caution": "The crystal's structure or ground state is in some doubt; see the notes after the results.", "values": {"energy_to_exchange_two_nearby_atoms_eV": 3.14}, "structure": {"cell": {"a": 20.419, "b": 6.906, "c": 13.525}, "sites": [["Sr", "8f", 0, 0.1888, 0.1466], ["Sr", "16g", 0.1758, 0.1968, 0.8702], ["Al", "8d", 0.4138, 0, 0], ["Sb", "8f", 0, 0.2126, 0.3929], ["Sb", "16g", 0.1605, 0.2114, 0.6223]], "relaxed_in": "r²SCAN+rVV10", "starting_structure": "a calculated one from the Materials Project"}, "ground_state": {"method": "r²SCAN+rVV10", "program": "dft", "energy_above_hull_meV_per_atom": 0, "magnetic_order": "none"}, "notes_on_the_results": {"notes": ["The cheapest pair that stays exchanged is Al–Sr2 (5.50 Å), whose exchange takes 3.14 eV.", "The mean distance to the atoms that were nearest to each site goes from 2.69 to 3.10 Å with Sr on Al's site (4 Sb) and from 3.44 to 3.39 Å with Al on Sr2's site (1 Al and 6 Sb, which end at 2.68 to 4.57 Å). Those atoms are each site's nearest before the swap, and needn't be so afterwards. The distances that shorten by 0.4 Å or more, to under 3.6 Å, are 2 Al–Sb from 3.36 to 2.72 Å, 1 Al–Sb from 3.48 to 2.80 Å and 1 Al–Sb from 3.37 to 2.81 Å. In all, 1 Al, 2 Sr and 2 Sb move by 0.6 to 1.3 Å.", "The crystal's gap in r²SCAN+rVV10 is 0.80 eV, and the swap leaves no level deep in it, and no free electrons or holes.", "A learned potential (PET-OMat) gave DFT its first guesses. It also pushed the atoms around this pair to look for other minima, and the lowest that it reached in that way led DFT to a higher form. Also relaxed: Al–Sr2 (5.50 Å) from a pushed guess, 0.23 eV higher; Al–Sr2 (5.44 Å) from a pushed guess, 0.29 eV higher; Al–Sr2 (5.44 Å) from its first guess, 0.51 eV higher; Al–Sb1 (2.71 Å), 0.63 eV higher; Al–Sr2 (6.01 Å) from its first guess, 0.64 eV higher; Al–Sr2 (6.01 Å) from a pushed guess, 0.71 eV higher; Al–Sr2 (5.34 Å), 0.71 eV higher; Al–Sr1 (5.45 Å), 0.72 eV higher; Al–Sr1 (3.41 Å), 0.78 eV higher; Al–Sb2 (2.68 Å), 0.95 eV higher; Al–Sr1 (5.26 Å), 0.97 eV higher; Sb2–Sr2 (3.37 Å), 1.99 eV higher; and 2 more. Al–Sr2 (3.29 Å), Sb2–Sr2 (3.35 Å), Sb2–Sr2 (3.57 Å), Sb2–Sr1 (3.36 Å) and Sb1–Sr1 (3.50 Å) don't count, since on relaxing one of the two atoms goes back to its own site. But the exchange of Al–Sr2 (3.29 Å) then leaves another defect, with an atom of Al 4.7 Å from the nearest Al site. That takes only about 2.3 eV, on the relaxation's k-points and with no further check, so the crystal may disorder more easily than its swap suggests. Further pairs were relaxed only with that potential, which puts Sb1–Sr2 (5.99 Å), Sb2–Sr1 (6.08 Å), Sb2–Sr2 (6.29 Å) and 8 more higher, though it can misrank them, but can't rule out Sb1–Sr2 (5.79 Å) and Sb2–Sr2 (5.92 Å).", "The remaining notes are on the crystal's structure and ground state.", "The ground state's band edges weren't searched for again with spin–orbit coupling, so its gap with that may be too wide."]}, "run_times": {"this_property": ["The learned potential PET-OMat, relaxations of a supercell with an antisite pair, 2 runs (84 atoms): 2.6 min (13 defect positions) and 2.8 min (17 defect positions) on 16 vCPUs (AMD EPYC).", "r²SCAN+rVV10 relaxation in a fixed cell, 22 runs (84 atoms, 4 k-points): from 52 s (4 steps) to 5.8 min (31 steps) on 16 vCPUs (AMD EPYC), summing to 50 min.", "r²SCAN+rVV10 single point, 43 runs (84 atoms): from 56 s to 4.9 min (both of those: 4 k-points, spin-polarised) on 16 vCPUs (AMD EPYC), summing to 74 min.", "r²SCAN+rVV10 single point (28 atoms, 81 k-points): 3 s on one H100 GPU.", "Together these used 35 vCPU-hours and 3 s of an H100.", "Its runs, timed or not, include those on the perfect crystal."]}}